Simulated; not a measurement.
{"formula": "YbFeO3", "space_group": "Pnma", "property": "electric field gradients and quadrupole couplings", "method": {"name": "r²SCAN+U (U = 2.5 eV on Fe)", "program": "dft", "known_error": "In our tests on 74 crystals, none a known magnet or with a U, 83 quadrupole couplings lay typically 10% from the measured ones, but small ones can be far off, and in four salts with nearly degenerate d orbitals Fe's Mössbauer splittings were mostly 1.6 to 3 times too large."}, "notes": ["The gradients are for atoms at rest. Vzz is the tensor's principal value of largest size. A coupling is the size of eQVzz/h, for the isotope's tabulated quadrupole moment Q (Stone, IAEA, INDC(NDS)-0833, 2021). A site's number counts its element's sites in the structure's order.", "Spin–orbit coupling is left out, which can move the gradients at and beside Yb. In our tests it moved some heavy elements' by next to nothing, and Bi's in Bi₂Se₃ by over half.", "The gradients are those of the magnetic state, whose order, uneven filling of the orbitals or slight distortion can give a site a gradient or an asymmetry that the structure's symmetry forbids. Where it makes a site's atoms differ, the largest is given. An NQR line leaves out the hyperfine field of that order, which would split it.", "The remaining notes are on the crystal's structure and ground state.", "A real form can lie above another if it is made at high pressure or temperature. DFT can also misrank two forms, as r²SCAN puts rutile above anatase, and hcp Co above bcc.", "r²SCAN binds trivalent Yb too weakly, by about 0.6 eV for each Yb atom beyond its usual error, and divalent YbCl₂ by 0.4, in our tests against measurement. It also puts Yb's filled 4f levels too high, which narrows the gap of a compound of divalent Yb or closes it.", "Beside the open 4f shell of trivalent Ce, Eu or Yb, the gap in r²SCAN+U usually opens at the 4f levels, and was 4 to 8 times too narrow in our tests on five oxides.", "r²SCAN+U can choose the wrong magnetic order, or give one to a crystal that really has none."], "caution": "Some of these results are doubtful; see the notes after them.", "values": {"sites": {"Yb": {"Vzz_1e21_V_per_m2": null}, "Fe": {"Vzz_1e21_V_per_m2": -1.32, "asymmetry": 0.83}, "O1": {"Vzz_1e21_V_per_m2": 4.69, "asymmetry": 0.27, "Vzz_axis": "along b", "isotope": "17O", "quadrupole_coupling_size_MHz": 2.9, "highest_NQR_line_MHz": 0.858}, "O2": {"Vzz_1e21_V_per_m2": 3.81, "asymmetry": 0.54, "isotope": "17O", "quadrupole_coupling_size_MHz": 2.36, "highest_NQR_line_MHz": 0.673}}}, "structure": {"cell": {"a": 5.561, "b": 7.58, "c": 5.237}, "sites": [["Yb", "4c", 0.0703, 0.25, 0.4783], ["Fe", "4a", 0, 0, 0], ["O", "4c", 0.4537, 0.25, 0.6215], ["O", "8d", 0.1947, 0.5624, 0.691]], "relaxed_in": "r²SCAN+U (U = 2.5 eV on Fe)", "starting_structure": "a measured one from the Crystallography Open Database"}, "ground_state": {"method": "r²SCAN+U", "program": "dft", "energy_above_hull_meV_per_atom": 16, "magnetic_order": "antiferromagnetic", "kind_of_order_is_decided_in_this_method": false}, "notes_on_the_results": {"notes": ["In 10²¹ V/m², Vzz comes out as +16.4 (asymmetry 0.88) at Yb. That isn't given as a value, since the f shell may be partly filled, and this calculation can't be relied on for which of its orbitals are filled.", "By Löwdin's projections, O1's p orbital along the axis of Vzz holds 1.64 electrons, and the two across it 1.73 each on average; O2's p orbital along the axis of Vzz holds 1.65 electrons, and the two across it 1.72 each on average. These counts move charge from anions to cations, so they compare only between sites with like neighbours, and to about 0.03 electron. In our tests an imbalance of under 0.2 electron followed the gradient poorly.", "Where the asymmetry is near 1, Vzz's sign and axis say little.", "The remaining notes are on the crystal's structure and ground state.", "The crystal lies 16 meV per atom above another structure of this formula, one built by analogy in space group P6_3cm.", "The magnetic order is undecided, since the lowest states are too close to rank with confidence.", "The gap depends on the order: in r²SCAN+U and on the same k-points, another state, with a net moment of 1.0 μB per formula unit, has a gap that is 0.07 eV narrower.", "In its magnetic order, a distortion shifts atoms by up to 0.03 Å, which is averaged out in the structure that is given."]}, "run_times": {"this_property": ["r²SCAN+U single point with electric field gradients (20 atoms, 200 k-points, spin-polarised): 28 min on 16 vCPUs (AMD EPYC).", "r²SCAN+U single point (20 atoms, 200 k-points, spin-polarised): 23 min on 16 vCPUs (AMD EPYC).", "Together these used 13 vCPU-hours."]}}